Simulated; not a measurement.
{"formula": "LiTlBaCl4", "space_group": "P2_1/m", "property": "orbital make-up of the electronic states", "method": {"name": "r²SCAN+rVV10, with Löwdin's projections of the states", "program": "our DFT code", "known_error": "In our tests on 61 crystals, our DFT code and VASP agreed within 0.05 eV on a centre and 1 point on a share nine times in ten, but another choice of orbitals often changes a share by 10 to 60% of itself, and typically moves a centre by 0.1 eV, or by 0.3 for an early metal's d and 0.7 for a metal's p."}, "notes": ["Our DFT code projects the states on free atoms' orbitals, made orthogonal by Löwdin's method, and our own script averages over energy, so counts and shares are approximate.", "A shell's centre is the mean energy of the middle 80% of its filled states, over all its element's atoms, and its marks are the means around their 10% and 90% points. Its count includes its share of the bonds, so a formally empty shell has one too.", "Energies are from the valence-band top, and states are counted down to −17 eV. A shell may have gaps between its marks, so its centre is a mean and needn't be a level. Weight in a distant band can pull a mark far out, and the centre too.", "The shares of the highest filled and the lowest empty state are means over any states that are degenerate with them. Those within 0.3 eV can differ, since a flatter band nearby can outweigh that state.", "The rest of the states lies in shells that aren't named, such as most elements' outer s, or in no orbital, as between the atoms. Most metals' empty p shells aren't projected on, so their neighbours' counts and shares take in part of that weight.", "The empty d shell of Ba is projected on for the shares, and not for the counts.", "The d shell of Ba is wide enough to take in part of the neighbours' states, so its weight in the filled states can be too high.", "These states are calculated without spin–orbit coupling, which would split Ba 5p and Tl 6p.", "The remaining notes are on the crystal's structure and ground state.", "Without spin–orbit coupling, the gap in r²SCAN+rVV10 of a halide of Tl or Pb is typically about 10% too narrow.", "With spin–orbit coupling a gap in r²SCAN+rVV10 is usually too narrow, so it needn't be nearer the real one than the gap without."], "values": {"filled_shells": {"Tl 6s": {"electrons_per_atom": 2.0, "centre_eV": -2.64, "lower_mark_eV": -3.8, "upper_mark_eV": -0.2}, "Tl 6p": {"electrons_per_atom": 0.7, "centre_eV": null, "lower_mark_eV": null, "upper_mark_eV": -1.2}, "Ba 5p": {"electrons_per_atom": 6.0, "centre_eV": -10.79, "lower_mark_eV": -11.2, "upper_mark_eV": -10.6}, "Cl 3p": {"electrons_per_atom": 5.7, "centre_eV": -1.34, "lower_mark_eV": -2.4, "upper_mark_eV": -0.5}}, "shares_within_0.3_eV_of_the_valence_band_top_percent": {"Cl 3p": 76, "Tl 6s": 21, "Ba 5d": 1, "the rest": 1}, "shares_within_0.3_eV_of_the_conduction_band_bottom_percent": {"Tl 6p": 60, "Ba 5d": 19, "Cl 3p": 6, "the rest": 15}, "shares_of_the_highest_filled_state_percent": {"Cl 3p": 68, "Tl 6s": 30, "Ba 5d": 1, "the rest": 1}, "shares_of_the_lowest_empty_state_percent": {"Tl 6p": 72, "Ba 5d": 10, "Cl 3p": 4, "the rest": 14}}, "structure": {"cell": {"a": 6.939, "b": 6.779, "c": 8.694, "beta": 108.72}, "sites": [["Li", "2e", 0.2057, 0.25, 0.2839], ["Tl", "2e", 0.7196, 0.25, 0.9339], ["Ba", "2e", 0.7688, 0.25, 0.4486], ["Cl", "2e", 0.3903, 0.25, 0.5641], ["Cl", "2e", 0.4163, 0.25, 0.1292], ["Cl", "4f", 0.0193, 0.0042, 0.7481]], "relaxed_in": "r²SCAN+rVV10", "starting_structure": "a calculated one from the Alexandria database"}, "ground_state": {"method": "r²SCAN+rVV10", "program": "our DFT code", "energy_above_hull_meV_per_atom": 62, "magnetic_order": "none"}, "notes_on_the_results": {"notes": ["Part of Tl 6p lies far down, among the s bands, which pull its lower mark down to −13.7 eV, and can pull its centre too, which comes out at −4.10 eV, so neither is given as a value.", "The highest energy at which Ba 5p holds most of the states is −10.55 eV, and the next band begins 1.30 eV above that."]}, "run_times": {"this_property": ["Our DFT code, r²SCAN+rVV10 single point with density of states, 2 runs (14 atoms, 48 k-points, 504-point k-mesh for the density of states): 23 to 44 s each on 16 vCPUs.", "Of these, the runs added for the analysis of the shells (methods run: r²SCAN+rVV10) used 6.1 vCPU-minutes.", "Of these, the runs added for the analysis of the band edges (methods run: r²SCAN+rVV10) used 12 vCPU-minutes.", "A calculation may also rest on runs that weren't added for it."]}}